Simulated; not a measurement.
{"formula": "Rb3Y2ZrS6", "space_group": "C2/m", "property": "electric field gradients and quadrupole couplings", "method": {"name": "r²SCAN+rVV10", "program": "dft", "known_error": "In our tests on 74 crystals, 83 quadrupole couplings of various elements lay typically 10% from the measured ones, and within 25% four times in five, though small ones can be far off."}, "notes": ["The gradients are for atoms at rest. Vzz is the tensor's principal value of largest size. A coupling is the size of eQVzz/h, for the isotope's tabulated quadrupole moment Q (Stone, IAEA, INDC(NDS)-0833, 2021). A site's number counts its element's sites in the structure's order."], "caution": "Some of these results are doubtful; see the notes after them.", "structure": {"cell": {"a": 6.83, "b": 11.835, "c": 7.961, "beta": 106.66}, "sites": [["Rb", "2a", 0, 0, 0], ["Rb", "4g", 0, 0.33, 0], ["Y", "4h", 0, 0.1662, 0.5], ["Zr", "2d", 0, 0.5, 0.5], ["S", "4i", 0.2448, 0, 0.6948], ["S", "8j", 0.2242, 0.34, 0.6931]], "relaxed_in": "r²SCAN+rVV10", "starting_structure": "a calculated one from the Alexandria database"}, "values": {"sites": {"Rb1": {"Vzz_1e21_V_per_m2": -7.83, "asymmetry": 0.03, "Vzz_axis": "at 40° to its shortest bond (to S)", "isotope": "87Rb", "quadrupole_coupling_size_MHz": 25.3, "highest_NQR_line_MHz": 12.6}, "Rb2": {"Vzz_1e21_V_per_m2": -7.69, "asymmetry": 0.01, "Vzz_axis": "at 40° to its shortest bond (to S)", "isotope": "87Rb", "quadrupole_coupling_size_MHz": 24.8, "highest_NQR_line_MHz": 12.4}, "Y": {"Vzz_1e21_V_per_m2": 1.35, "asymmetry": 0.05}, "Zr": {"Vzz_1e21_V_per_m2": 0.39, "asymmetry": 0.22, "isotope": "91Zr", "quadrupole_coupling_size_MHz": 1.65, "highest_NQR_line_MHz": 0.491}, "S1": {"Vzz_1e21_V_per_m2": 1.45, "asymmetry": 0.16, "isotope": "33S", "quadrupole_coupling_size_MHz": 2.43, "highest_NQR_line_MHz": 1.22}, "S2": {"Vzz_1e21_V_per_m2": 1.37, "asymmetry": 0.22, "isotope": "33S", "quadrupole_coupling_size_MHz": 2.3, "highest_NQR_line_MHz": 1.16}}}, "ground_state": {"method": "r²SCAN+rVV10", "program": "dft", "energy_above_hull_meV_per_atom": 39, "magnetic_order": "none"}, "notes_on_the_results": {"notes": ["At Y, Zr, S1 and S2, a coarser mesh of k-points may change the gradient by up to a quarter, or by 0.04 × 10²¹ V/m² where it is small.", "The remaining notes are on the crystal's structure and ground state.", "The ground state's Fermi level lies about 0.4 eV above a gap of about 2.2 eV, with 1 electron between them for every 12 atoms."]}, "run_times": {"this_property": ["r²SCAN+rVV10 single point with electric field gradients, 2 runs (12 atoms): 14 s (360 k-points) and 31 s (640 k-points) on 16 vCPUs (Intel Xeon)."]}}